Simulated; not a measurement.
{"formula": "NaNd2IrO6", "space_group": "P2_1/c", "property": "surface energy and band edges", "of": {"face": "(0 1 0)", "termination": "O, with O at 0.61 Å beneath it as cut"}, "method": {"name": "r²SCAN on a slab, with HSE06 for the band edges that are marked so", "program": "our DFT code", "known_error": "Magnets with a gap are untested, and on ten faces of other crystals ionisation energies were on average 0.8 eV too low in r²SCAN and 0.4 eV off in HSE06, and up to 1.7 and 1.1 too low."}, "notes": ["The slab was started in the crystal's magnetic order, and no other was tried at the face.", "The band edges are the crystal's own, and leave out the face's states in the gap.", "The moments are sizes, for each element's outermost atoms, however deep those lie. Each is within a sphere whose radius is about 0.4 of its atom's shortest bond, so a change in that bond at the face changes the value by that alone.", "The cut isn't flat, but goes round some atoms.", "The cut breaks 18.3 Nd–O (2.38 to 2.89 Å) and 9.1 Na–O (2.25 to 2.33 Å) bonds per nm², for the two new faces together.", "The slab's atoms weren't shaken in DFT, so any distortion that orders the orbitals at the face may have been missed. In our tests with a U on six faces whose ions have a choice of orbitals, shaking lowered two surface energies, by 12 and 23%.", "The band edges leave out the 4f levels of Nd, which may really lie in the gap and set the ionisation energy or the affinity.", "Spin–orbit coupling is left out, which can narrow the gap, and move a band edge by tenths of an eV if that has Ir character.", "The slab is bare and stoichiometric. A learned potential (PET-OMat) chose its cut and starting positions, from which r²SCAN relaxed it, with its middle held. A reconstruction may have been missed.", "The remaining notes are on the crystal's structure and ground state.", "Nd is calculated as trivalent, with its 4f electrons held in the core, so their moment and levels are left out. Its PAW file is pslibrary's, regenerated with an added f projector that was set by agreement with VASP.", "r²SCAN can choose the wrong magnetic order, or give one to a crystal that really has none."], "caution": "The crystal's structure or ground state is in some doubt; see the notes after the results.", "structure": {"cell": {"a": 5.498, "b": 5.908, "c": 9.518, "beta": 123.13}, "sites": [["Na", "2a", 0, 0, 0], ["Nd", "4e", 0.2245, 0.0736, 0.7441], ["Ir", "2d", 0.5, 0, 0.5], ["O", "4e", 0.1493, 0.1753, 0.4468], ["O", "4e", 0.279, 0.722, 0.438], ["O", "4e", 0.3776, 0.0452, 0.2629]], "relaxed_in": "r²SCAN", "starting_structure": "a measured one from the Crystallography Open Database", "slab": {"atoms": 80, "thickness_A": 23.6, "surface_cell": {"a": 5.5, "b": 7.98, "gamma": 87.9}}}, "values": {"surface_energy_J_per_m2": 1.35, "ionisation_energy_eV": 4.68, "electron_affinity_eV": 4.33, "ionisation_energy_hse06_eV": 5.67, "electron_affinity_hse06_eV": 4.08, "gap_at_face_eV": 0.21, "filled_surface_states_above_valence_top_eV": 0.14, "tensile_surface_stress_averaged_over_directions_N_per_m": -0.3, "outer_atoms_move_out_from_slab_middle_A": {"O": -0.17}, "moment_within_spheres_of_topmost_atoms_μB": {"Ir": 0.75}, "their_moment_within_spheres_in_the_crystal_μB": {"Ir": 0.83}}, "ground_state": {"method": "r²SCAN", "program": "our DFT code", "energy_above_hull_meV_per_atom": 0, "magnetic_order_without_4f_moments": "antiferromagnetic"}, "notes_on_the_results": {"notes": ["Another cut of this face gives 1.34 J/m².", "The remaining notes are on the crystal's structure and ground state.", "Without a U, the gap in r²SCAN of a compound with moments on an open d shell can be several times too narrow.", "The ground state leaves out spin–orbit coupling, which is strong on Ir, and can change or remove the moments, and with them the order and any gap.", "By the formula's charges, its Ir has four 5d electrons, and in an octahedron spin–orbit coupling usually leaves such an ion with no moment (J = 0). So the real crystal may well have no moments on Ir, and no order of them. In our tests K₂OsBr₆ and Ba₂YIrO₆ kept their moments even with the coupling, though both are really non-magnetic (Warzanowski et al., doi:10.1103/PhysRevB.108.125120, 2023; and Hammerath et al., arXiv:1707.06027, 2017)."]}, "run_times": {"this_property": ["The learned potential PET-OMat, first guess at the structure, which DFT may not use (40 atoms): 11 s on 4 vCPUs (AMD EPYC).", "The learned potential PET-OMat, screening and relaxations of candidate slabs, 4 runs: from 2.3 min (at most 96 atoms, 1 face) to 25 min (at most 200 atoms, 10 faces) on 16 vCPUs (AMD EPYC), summing to 40 min.", "Our DFT code, r²SCAN relaxation in a fixed cell, 9 runs (spin-polarised, cell with vacuum): from 2.2 min (40 atoms, 15 k-points, 7 steps) to 12 min (160 atoms, 4 k-points, 9 steps) on 16 vCPUs (AMD EPYC), summing to 61 min.", "Our DFT code, r²SCAN relaxation in a fixed cell (240 atoms, 4 k-points, spin-polarised, cell with vacuum, 7 steps): 9.4 min on 32 vCPUs (AMD EPYC).", "Our DFT code, r²SCAN single point, 21 runs (spin-polarised): from 43 s (40 atoms, 9 k-points, cell with vacuum) to 18 min (120 atoms, 18 k-points, cell with vacuum) on 16 vCPUs (AMD EPYC), summing to 1.8 h.", "Our DFT code, r²SCAN single point, 2 runs (120 atoms, 50 k-points, spin-polarised, cell with vacuum): 15 to 21 min each on 32 vCPUs (AMD EPYC).", "Our DFT code, r²SCAN single point with band energies, 7 runs (spin-polarised): from 28 s (40 atoms, 18 k-points, bands at 1 k-point) to 29 min (240 atoms, 6 k-points, bands at 14 k-points, cell with vacuum) on 16 vCPUs (AMD EPYC), summing to 72 min.", "Our DFT code, HSE06 single point with band energies (40 atoms, 18 k-points, bands at 3 k-points, spin-polarised): 13 min on 32 vCPUs (AMD EPYC).", "Our DFT code, HSE06 single point, 3 runs (80 atoms, spin-polarised, cell with vacuum): from 99 min (6 k-points) to 2.2 h (4 k-points) on 32 vCPUs (AMD EPYC), summing to 5.9 h.", "Our DFT code, HSE06 single point (40 atoms, 9 k-points, spin-polarised, cell with vacuum): 42 min on 16 vCPUs (AMD EPYC).", "Together these used 305 vCPU-hours.", "These runs were for 5 cuts of its faces together."]}}